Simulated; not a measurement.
{"subject": "a clean grain boundary", "material": "W (bcc)", "boundary": "Σ17 (223)[1-10] symmetric tilt boundary", "method": "Plane-wave PAW DFT in our DFT code, at 0 K, without vibrations or spin–orbit coupling. The cell is a periodic bicrystal of 66 atoms, with two equivalent boundaries about 13 Å apart. r²SCAN relaxed its atoms (to 0.01 eV/Å, from a shaken start in place of the program's test for saddles) and its third vector, with the other two held at r²SCAN's bulk lattice. The boundary's energy is the bicrystal's excess over the perfect crystal, on the same k-points in the plane. The work of separation is the energy to part one boundary into two faces in the same repeat, so it has no plastic work and no larger reconstruction. The faces are as the cut leaves them, and may keep part of the boundary. r²SCAN relaxed the faces on a coarser mesh, and their energy is on the bicrystal's. The values in PBEsol and RPBE are single points on r²SCAN's structures, scaled evenly to each method's own bulk volume. The bicrystal's mesh has 80 k-points, a Gaussian smearing of 0.15 eV is extrapolated to none, and the smooth cutoff's middle is 450 eV in r²SCAN, 450 eV in PBEsol and 450 eV in RPBE. The search for lower electronic states was on for these energies.", "search": "Potentials only proposed the structures. 1,027 trials, many with annealing, varied the grains' slide and the boundary's number of atoms, in repeats of up to 2 coincidence cells. Most ran on the learned potential NEP89, and the learned potential PET-MAD ranked the best. The first two searches, which were independent, ended on the same energy. r²SCAN relaxed 4 candidates, and this is the lowest that ended soundly, or the simplest within 0.003 J/m² plus 0.7% of it. The cut is the weakest that the potential found among 55 flat and wavy ones.", "lab_check": "This sort missed its lab check, of clean boundaries in metals. The median of three of our higher-energy boundaries stood for a polycrystal. The energies were measured hot, and ours are at 0 K. Works of separation are unchecked.", "our_tests": "These are of samples from all our crystals. Of 62 boundaries searched again, about three times as long and from other seeds, 4 fell by 3 to 5% in energy and no other by over 1%. In 30, grains 1.7 times as thick changed the energy by 1.3% on average (at most 6.5%), and the excess volume by 0.03 Å (10% of its mean). Relaxing 13 again, with no symmetry and the program's own tolerances and test for saddles, left 12 within 0.5%, while one grain of the other transformed. On six, VASP's r²SCAN was within 3% of our DFT code's in the work of separation, and in the energy within 4%, or 0.003 J/m² for a twin of 0.02.", "geometry": {"relation": "The upper grain is the lower one turned by 180° about the boundary's normal.", "disorientation_deg": 61.9, "lower_grain's_directions": {"x": "[1-10]", "y": "[33-4]"}, "r²SCAN_lattice_constants_A": [3.169, 3.169, 3.169], "in_series": ["symmetric tilt about [1-10], at 86.6° (the tilt angle, which is 0° on (001))"]}, "boundary_energy_J_m2": {"r²SCAN": 2.442, "PBEsol": 2.343, "RPBE": 2.176}, "work_of_separation_J_m2": {"r²SCAN": 5.33, "PBEsol": 5.53, "RPBE": 4.63}, "agreement": "The methods agree on the sign of the boundary's energy, and span 11% of r²SCAN's value. The methods agree on the sign of the work of separation, and span 17% of r²SCAN's value.", "r²SCAN_plain_faces": {"about": "r²SCAN relaxed the perfect crystal's slab, 14 Å thick or more and in its smallest repeat, at the flat cut on this plane that the potential found weakest. Where the grains' planes differ, it's the mean of their two slabs. The work to those faces is the work of that cleaving less the boundary's energy.", "work_of_cleaving_the_perfect_crystal_J_m2": 7.8, "work_of_separation_to_those_faces_J_m2": 5.36}, "r²SCAN_form": {"about": "A bond joins atoms within 3.83 Å. An atom is disturbed if its nearest shells, of twelve or more atoms, lie, as a root mean square, over a tenth of the shortest bond from their places in either grain. A hole's radius is the distance from its middle to the nearest nucleus. Counts are for one boundary.", "excess_volume_A3_per_A2": 0.24, "repeat_in_coincidence_cells": 1, "repeat's_area_A2": 41.4, "the_boundary's_plane_is": "no mirror or glide plane", "disturbed_atoms_per_nm2": 31.4, "net_bonds_missing_per_nm2": 12.1, "bonds_cut_in_separation_per_nm2": 55.5, "shortest_distances_A": {"bicrystal": {"W–W": 2.47}, "bulk": {"W–W": 2.74}}, "roomiest_hole's_radius_A": {"bicrystal": 2.13, "bulk": 1.77}}, "r²SCAN_sites": {"about": "The 12 most disturbed of the boundary's unlike sites, and then the bulk's.", "columns": ["element", "height_over_the_boundary_A", "in_each_repeat", "bonds", "shortest_bond_A", "mean_bond_A", "voronoi_volume_A3", "bader_charge_e"], "rows": [["W", 0.46, 1, 11, 2.47, 2.8, 15.6, -0.23], ["W", 0.64, 1, 14, 2.66, 3.01, 17.5, 0.01], ["W", -1.89, 1, 12, 2.47, 2.82, 15.2, -0.16], ["W", 1.2, 1, 13, 2.67, 2.99, 17.8, -0.01], ["W", -0.99, 1, 14, 2.61, 3.07, 18.7, 0.1], ["W", 0.58, 1, 14, 2.66, 2.92, 15.9, 0.06], ["W", -0.68, 1, 14, 2.6, 2.96, 16.2, 0.03], ["W", 2.02, 1, 14, 2.7, 2.97, 16.4, 0.01], ["W", -2.76, 1, 13, 2.68, 2.96, 17.4, 0.05], ["W", 1.9, 1, 13, 2.6, 2.86, 15.4, -0.03], ["W", -2.24, 1, 13, 2.7, 2.94, 16.9, -0.06], ["W", 2.28, 1, 14, 2.7, 2.98, 17.1, 0.13], ["W", "bulk", null, 14, 2.74, 2.93, 15.9, 0.0]]}, "r²SCAN_other_forms": [{"repeat_in_coincidence_cells": 2, "boundary_energy_J_m2": 2.541, "excess_volume_A3_per_A2": 0.25}, {"repeat_in_coincidence_cells": 2, "boundary_energy_J_m2": 2.562, "excess_volume_A3_per_A2": 0.26}], "r²SCAN_structure": {"about": "The relaxed bicrystal, in Cartesian Å. One boundary lies at z = 12.92, and the other at about 0.", "cell": [[4.482, 0.0, 0.0], [2.241, 9.239, 0.0], [0.0, 0.0, 25.834]], "atoms": ["W 3.36 1.91 0.46", "W 3.36 4.59 0.58", "W 3.36 7.24 0.64", "W 1.12 0.66 1.20", "W 1.12 3.33 1.90", "W 5.60 6.04 2.02", "W 5.60 8.73 2.28", "W 3.36 2.26 2.96", "W 3.36 5.02 3.25", "W 3.36 7.71 3.51", "W 1.12 1.12 3.98", "W 1.12 3.90 4.44", "W 5.60 6.63 4.72", "W 3.36 0.06 5.11", "W 3.36 2.79 5.57", "W 3.36 5.54 5.89", "W 3.36 8.25 6.28", "W 1.12 1.70 6.71", "W 1.12 4.44 7.06", "W 5.60 7.19 7.43", "W 3.36 0.64 7.87", "W 3.36 3.32 8.24", "W 3.36 6.08 8.52", "W 3.36 8.83 9.03", "W 1.12 2.26 9.41", "W 5.60 4.98 9.68", "W 5.60 7.78 10.16", "W 3.36 1.19 10.68", "W 3.36 3.88 10.89", "W 3.36 6.58 11.02", "W 1.12 0.27 11.93", "W 1.12 2.90 12.14", "W 5.60 5.59 12.24", "W 3.36 7.33 13.37", "W 3.36 4.65 13.50", "W 3.36 2.00 13.56", "W 5.60 8.58 14.12", "W 5.60 5.91 14.82", "W 1.12 3.20 14.94", "W 1.12 0.51 15.20", "W 3.36 6.98 15.88", "W 3.36 4.22 16.17", "W 3.36 1.53 16.43", "W 5.60 8.12 16.90", "W 5.60 5.34 17.35", "W 1.12 2.60 17.63", "W 3.36 9.17 18.03", "W 3.36 6.45 18.48", "W 3.36 3.70 18.81", "W 3.36 0.99 19.20", "W 5.60 7.54 19.63", "W 5.60 4.80 19.98", "W 1.12 2.05 20.35", "W 3.36 8.60 20.78", "W 3.36 5.92 21.15", "W 3.36 3.16 21.44", "W 3.36 0.41 21.95", "W 5.60 6.98 22.33", "W 1.12 4.26 22.60", "W 1.12 1.46 23.08", "W 3.36 8.05 23.60", "W 3.36 5.36 23.80", "W 3.36 2.66 23.94", "W 5.60 8.97 24.85", "W 5.60 6.34 25.06", "W 1.12 3.64 25.15"]}, "notes_on_the_results": {"doubts": ["In r²SCAN the cleaved cell is spin-polarised."]}, "run_times": ["search for the boundary's low forms, on the learned potential NEP89 (in LAMMPS) and the learned potential PET-MAD, 2 runs: 270 to 313 s each on 16 vCPUs (AMD EPYC).", "r²SCAN relaxation of the bulk, in our DFT code (1 atoms): 18 s on 16 vCPUs (AMD EPYC).", "r²SCAN relaxation of one form of the boundary, with single points of it and of the perfect crystal, in our DFT code, 2 runs (66 atoms): 355 to 1,457 s each on 16 vCPUs (Intel Xeon, Intel Xeon 6975P-C).", "r²SCAN relaxation of one form of the boundary, with single points of it and of the perfect crystal, in our DFT code, 2 runs (132 to 134 atoms): 639 to 770 s each on 32 vCPUs (AMD EPYC 9755).", "r²SCAN single points of the bicrystal and the perfect crystal, in our DFT code (66 atoms): 1,950 s on 16 vCPUs (Intel Xeon).", "search for the weakest cut, on the learned potential PET-MAD (66 atoms): 34 s on 16 vCPUs (AMD EPYC).", "r²SCAN relaxation and single point of the cleaved cell, in our DFT code, 2 runs (37 to 66 atoms): 619 to 1,625 s each on 16 vCPUs (AMD EPYC, Intel Xeon).", "PBEsol relaxation of the bulk, in our DFT code (1 atoms): 13 s on 16 vCPUs (AMD EPYC).", "PBEsol single points of the bicrystal and the perfect crystal, in our DFT code (66 atoms): 284 s on 16 vCPUs (AMD EPYC).", "PBEsol single point of the cleaved cell, in our DFT code (66 atoms): 972 s on 16 vCPUs (Intel Xeon).", "RPBE relaxation of the bulk, in our DFT code (1 atoms): 14 s on 16 vCPUs (AMD EPYC).", "RPBE single points of the bicrystal and the perfect crystal, in our DFT code (66 atoms): 727 s on 16 vCPUs (Intel Xeon).", "RPBE single point of the cleaved cell, in our DFT code (66 atoms): 1,067 s on 16 vCPUs (Intel Xeon).", "r²SCAN single points of the bicrystal and the perfect crystal, in our DFT code, 2 runs (132 to 134 atoms): 1,729 to 3,134 s each on 32 vCPUs (AMD EPYC 9755, Intel Xeon).", "search for the perfect crystal's weakest flat cut, on the learned potential PET-MAD (37 atoms): 17 s on 8 vCPUs (AMD EPYC)."]}